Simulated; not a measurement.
{"series": "Exchange of hydroxide, oxide or water for C₂H₄O₂, to give Ta(V) with 1 × acetate, at a net charge of q", "what_changes": "the net charge q, by protons", "about": "These values are gathered from the members' own records, and the series may have further members that aren't given here. A pair of members is compared in the methods that have both. The methods disagree on it if two put it in opposite orders, each by more than any stated margin, and it's otherwise too close to tell if one is within that margin. Signs are counted likewise. A percentage is null where the mean size is within the margin. Agreement between methods doesn't show that they're right.", "quantities": [{"quantity": "log₁₀ K of exchange, with 12 outer waters", "methods_and_checks": ["Single points in def2-TZVPD and SMD water, with any CCSD(T) in a local approximation (DLPNO) and near its basis limit, on B3LYP-D4's structures and vibrations of the lowest forms that a learned potential proposed, at 25 °C. Any CCSD(T) has ωB97M-V's outer waters. All methods share their arrangements, which scatter by about 6 kJ/mol a solute, so small differences between members may be chance. We found too few measured constants of this sort to check it. As a rough guide, this is the check of our binding constants. Against 553 binding constants that were measured, or follow from measured constants, ωB97M-V's values with 12 outer waters were 2.5 powers of ten off on average (50% of their mean size), with a mean error of +1.8.", "The local approximation can err more for a metal's oxo ions than for other species. On seven such reactions it was within 0.04 eV of canonical CCSD(T) for four, and off by 1.0, 2.2 and 2.3 powers of ten for the rest, the last being for HMnO₄'s pKa with no outer waters, which it puts at −2.0 against the canonical −4.3 (about 50% off)."], "members": [{"member": "q = 0", "note": "[TaO(OH)₃(H₂O)₂] + C₂H₄O₂ ⇌ [Ta(C₂H₃O₂)(OH)₄(H₂O)] + H₂O.", "ωB97M-V": 1.9, "PBE0-D3(BJ)": 3.0, "r²SCAN-D4": 2.5}, {"member": "q = −1", "note": "[TaO(OH)₄(H₂O)]⁻ + C₂H₄O₂ ⇌ [Ta(C₂H₃O₂)(OH)₅]⁻ + H₂O.", "ωB97M-V": 5.4, "PBE0-D3(BJ)": 5.3, "r²SCAN-D4": 5.6}]}, {"quantity": "log₁₀ K of exchange, with no outer waters", "methods_and_checks": ["Single points in def2-TZVPD and SMD water, with any CCSD(T) in a local approximation (DLPNO) and near its basis limit, on B3LYP-D4's structures and vibrations of the lowest forms that a learned potential proposed, at 25 °C. Each species' form was chosen by ωB97M-V, allowing for outer waters, and so needn't be its lowest without them, or in another method. We found too few measured constants of this sort to check it. As a rough guide, this is the check of our binding constants. Against 553 binding constants that were measured, or follow from measured constants, ωB97M-V's values with no outer waters were 9.3 powers of ten off on average (185% of their mean size), with a mean error of +9.3.", "The local approximation can err more for a metal's oxo ions than for other species. On seven such reactions it was within 0.04 eV of canonical CCSD(T) for four, and off by 1.0, 2.2 and 2.3 powers of ten for the rest, the last being for HMnO₄'s pKa with no outer waters, which it puts at −2.0 against the canonical −4.3 (about 50% off)."], "members": [{"member": "q = 0", "note": "[TaO(OH)₃(H₂O)₂] + C₂H₄O₂ ⇌ [Ta(C₂H₃O₂)(OH)₄(H₂O)] + H₂O.", "ωB97M-V": 4.5, "PBE0-D3(BJ)": 5.1, "r²SCAN-D4": 5.4, "LC-ωPBE-D3(BJ)": 5.2}, {"member": "q = −1", "note": "[TaO(OH)₄(H₂O)]⁻ + C₂H₄O₂ ⇌ [Ta(C₂H₃O₂)(OH)₅]⁻ + H₂O.", "ωB97M-V": 4.1, "PBE0-D3(BJ)": 4.5, "r²SCAN-D4": 4.9, "LC-ωPBE-D3(BJ)": 4.6}]}, {"quantity": "the product's shortest bond from the centre to that ligand, in Å", "methods_and_checks": ["B3LYP-D4 in C-PCM water, with no outer waters. Each species' form was chosen by ωB97M-V, allowing for outer waters, and so needn't be its lowest without them, or in another method."], "members": [{"member": "q = 0", "note": "In [Ta(C₂H₃O₂)(OH)₄(H₂O)].", "B3LYP-D4": 2.101}, {"member": "q = −1", "note": "In [Ta(C₂H₃O₂)(OH)₅]⁻.", "B3LYP-D4": 2.181}]}]}